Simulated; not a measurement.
{"formula": "W2MoTe2Se2S2", "space_group": "P3m1", "property": "Bader charges", "method": {"name": "r²SCAN+rVV10, with Bader's analysis of the density", "program": "our DFT code", "known_error": "In our tests on over 100 crystals, our DFT code's and VASP's mean charges of an element differed by 0.01 e in the median, and by about 0.3 e at most, in perchlorates, where our DFT code's match a calculation with all the electrons."}, "notes": ["Sites are numbered by element in the order of the structure's list, and are given only where an element's atoms differ by 0.05 e or more.", "A Bader charge is not an oxidation state: in a salt it's usually smaller, and in an alloy it also counts how the atoms share the space.", "Our own script averages the atoms' charges, and gives any maximum of the density on a bond between two like atoms of a non-metal or metalloid to those atoms.", "The values leave out spin–orbit coupling."], "caution": "The crystal's structure or ground state is in some doubt; see the notes after the results.", "values": {"mean_charges_e": {"W": 1.08, "Mo": 1.07, "Te": -0.31, "Se": -0.54, "S": -0.76}, "charges_of_unlike_sites_e": {"W1": 0.65, "W2": 1.5}, "mean_basin_volumes_Å3": {"W": 14.7, "Mo": 13.9, "Te": 28.8, "Se": 25.8, "S": 22.4}}, "structure": {"cell": {"a": 3.325, "c": 20.586}, "sites": [["W", "1a", 0, 0, 0], ["W", "1b", "1/3", "2/3", 0.326], ["Mo", "1a", 0, 0, 0.6335], ["Te", "1b", "1/3", "2/3", 0.0918], ["Te", "1b", "1/3", "2/3", 0.9083], ["Se", "1b", "1/3", "2/3", 0.5533], ["Se", "1b", "1/3", "2/3", 0.7136], ["S", "1a", 0, 0, 0.2524], ["S", "1a", 0, 0, 0.3995]], "relaxed_in": "r²SCAN+rVV10", "starting_structure": "a calculated one from the Alexandria database"}, "ground_state": {"method": "r²SCAN+rVV10", "program": "our DFT code", "energy_above_hull_meV_per_atom": 98, "magnetic_order": "none"}, "notes_on_the_results": {"notes": ["The remaining notes are on the crystal's structure and ground state.", "Another structure of this formula, one from the Materials Project in space group P3m1 too but with its atoms arranged differently, lies 10 meV per atom below the crystal.", "In r²SCAN+rVV10, a gap as narrow as this crystal's is often half the real one, or less.", "Spin–orbit coupling takes the ground state's density of states at the Fermi level from 0.00 to 0.04 per eV per atom."]}, "run_times": {"this_property": ["Our DFT code, r²SCAN+rVV10 single point with Bader charges (9 atoms, 450 k-points): 73 s on 4 vCPUs (Intel Xeon)."]}}